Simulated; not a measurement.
{"formula": "La8C3NCl4", "space_group": "R-3m", "property": "electric field gradients and quadrupole couplings", "method": {"name": "r²SCAN", "program": "dft", "known_error": "In our tests on 74 crystals, 83 quadrupole couplings of various elements lay typically 10% from the measured ones, and within 25% four times in five, though small ones can be far off."}, "notes": ["The gradients are for atoms at rest. Vzz is the tensor's principal value of largest size. A coupling is the size of eQVzz/h, for the isotope's tabulated quadrupole moment Q (Stone, IAEA, INDC(NDS)-0833, 2021). A site's number counts its element's sites in the structure's order."], "caution": "Some of these results are doubtful; see the notes after them.", "values": {"sites": {"La1": {"Vzz_1e21_V_per_m2": 1.07, "asymmetry": 0.0, "isotope": "139La", "quadrupole_coupling_size_MHz": 5.31, "highest_NQR_line_MHz": 1.14}, "La2": {"Vzz_1e21_V_per_m2": 2.67, "asymmetry": 0.52, "isotope": "139La", "quadrupole_coupling_size_MHz": 13.3, "highest_NQR_line_MHz": 2.77}, "C": {"Vzz_1e21_V_per_m2": 0.58, "asymmetry": 0.11}, "N": {"Vzz_1e21_V_per_m2": 0.44, "asymmetry": 0.0, "isotope": "14N", "quadrupole_coupling_size_MHz": 0.217, "highest_NQR_line_MHz": 0.163}, "Cl1": {"Vzz_1e21_V_per_m2": 2.25, "asymmetry": 0.0, "Vzz_axis": "along c", "isotope": "35Cl", "quadrupole_coupling_size_MHz": 4.45, "highest_NQR_line_MHz": 2.23}, "Cl2": {"Vzz_1e21_V_per_m2": 1.75, "asymmetry": 0.01, "Vzz_axis": "at 52° to its shortest bond (to La)", "isotope": "35Cl", "quadrupole_coupling_size_MHz": 3.47, "highest_NQR_line_MHz": 1.73}}}, "structure": {"cell": {"a": 7.67, "c": 21.881}, "sites": [["La", "6c", 0, 0, 0.2317], ["La", "18h", 0.1652, 0.8348, 0.5641], ["C", "9d", 0.5, 0, 0.5], ["N", "3b", 0, 0, 0.5], ["Cl", "3a", 0, 0, 0], ["Cl", "9e", 0.5, 0, 0]], "relaxed_in": "r²SCAN", "starting_structure": "a calculated one from the Alexandria database"}, "ground_state": {"method": "r²SCAN", "program": "dft", "energy_above_hull_meV_per_atom": 1, "magnetic_order": "none"}, "notes_on_the_results": {"notes": ["By Löwdin's projections, Cl1's p orbital along the axis of Vzz holds 1.77 electrons, and the two across it 1.83 each on average; Cl2's p orbital along the axis of Vzz holds 1.77 electrons, and the two across it 1.82 each on average. These counts move charge from anions to cations, so they compare only between sites with like neighbours, and to about 0.03 electron. In our tests an imbalance of under 0.2 electron followed the gradient poorly.", "At La1, La2, C and N, a coarser mesh of k-points may change the gradient by up to a quarter, or by 0.04 × 10²¹ V/m² where it is small."]}, "run_times": {"this_property": ["r²SCAN single point with electric field gradients, 2 runs (16 atoms): 9 s (320 k-points) and 23 s (675 k-points) on 16 vCPUs (Intel Xeon).", "r²SCAN single point (16 atoms, 675 k-points): 42 s on 16 vCPUs (Intel Xeon).", "Together these used 20 vCPU-minutes."]}}